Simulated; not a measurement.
{"formula": "KCo(HCO2)3", "space_group": "P6_322", "property": "electronic permittivity and Born charges", "method": {"name": "HSE06 perturbation theory, with the ions held, on the structure from r²SCAN+U (U = 2.3 eV on Co), in its magnetic order", "program": "dft", "known_error": "In our tests of HSE06 on 15 magnetic insulators, beside four in which it gave no value or didn't finish, the electronic permittivity was typically 6% from the measured one, and no crystal's mean error was much over 10%, except in two compounds of Eu, whose values were 20 and 51% too high, but no tested crystal was molecular or hydrogen-bonded."}, "notes": ["The indices and the reflectance, at normal incidence, hold well below the gap and above the vibrations, and the polarisability is by Clausius and Mossotti's relation. A single permittivity is a mean over directions, and the single index and the reflectance follow from the mean electronic permittivity. The principal indices are listed lowest first, and the birefringence is their spread.", "Tensors have x along a and y in the plane of a and b, and a Born tensor is that of the atom at its site's listed position, with a row for each direction of the field.", "The structure's stability wasn't tested in HSE06.", "The remaining notes are on the crystal's structure and ground state.", "In our tests on oxides, the gap in r²SCAN with a U missed measured ones by 0.5 eV on average, and was about as often too wide as too narrow.", "r²SCAN+U can choose the wrong magnetic order, or give one to a crystal that really has none."], "caution": "The crystal's structure or ground state is in some doubt; see the notes after the results.", "values": {"electronic_permittivity": 2.27, "refractive_index": 1.51, "principal_refractive_indices": [1.482, 1.482, 1.551], "birefringence": 0.069, "reflectance_below_the_gap": 0.041, "electronic_polarisability_Å3_per_formula_unit": 12.9, "electronic_permittivity_tensor": [[2.2, 0, 0], [0, 2.2, 0], [0, 0, 2.41]], "born_charges_e": [{"site": "K", "mean": 1.21, "tensor": [[1.26, 0, 0], [0, 1.26, 0], [0, 0, 1.11]]}, {"site": "Co", "mean": 2.31, "tensor": [[2.13, 0, 0], [0, 2.13, 0], [0, 0, 2.66]]}, {"site": "H", "mean": 0.06, "tensor": [[-0.09, 0, 0], [0, 0.22, 0], [0, 0.02, 0.05]]}, {"site": "C", "mean": 1.58, "tensor": [[1.04, 0, 0], [0, 1.33, -1.75], [0, -1.38, 2.35]]}, {"site": "O", "mean": -1.4, "tensor": [[-1.48, 0.09, -0.95], [-0.34, -0.9, -0.41], [-1.01, 0.01, -1.83]]}]}, "structure": {"cell": {"a": 7.049, "c": 8.442}, "sites": [["K", "2b", 0, 0, 0.25], ["Co", "2c", "1/3", "2/3", 0.25], ["H", "6g", 0.5946, 0, 0], ["C", "6g", 0.4389, 0, 0], ["O", "12i", 0.0993, 0.4049, 0.1105]], "relaxed_in": "r²SCAN+U (U = 2.3 eV on Co)", "starting_structure": "a measured one from the Crystallography Open Database"}, "ground_state": {"method": "r²SCAN+U", "program": "dft", "energy_above_hull_meV_per_atom": 120, "magnetic_order": "antiferromagnetic"}, "notes_on_the_results": {"notes": ["The remaining notes are on the crystal's structure and ground state.", "The lowest calculated mixture of competing phases rests on the fitted energy of Co, with which that metal's compounds are usually off by 0.1 eV for each of its atoms, and seldom by over 0.3. Alloys and other metal-rich compounds of Co are left out in r²SCAN+U, and one of them might lower the mixture."]}, "run_times": {"this_property": ["HSE06 single point (28 atoms, 2×2×2 k-mesh, spin-polarised): 42 s on 16 vCPUs (Intel Xeon).", "HSE06 DFPT permittivity and Born charges with their ground state (28 atoms, 2×2×2 k-mesh, further k-points of its own for the field's response, spin-polarised): 2.5 min on 32 vCPUs (Intel Xeon).", "Together these used 90 vCPU-minutes."]}}